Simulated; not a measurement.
{"formula": "GaNbO4", "space_group": "C2/m", "property": "point defect", "of": {"defect": "Si on Ga's site"}, "method": {"name": "r²SCAN supercell at one k-point, searched from several starting structures in PBEsol, corrected for its size, and set against HSE06's band edges", "program": "VASP 6.6.1, with our DFT code for the band edges and the permittivity, and pydefect 0.10.1 for the correction", "known_error": "Twenty donors' levels were 0.15 eV from measured ones on average, but the seven deeper than 0.1 eV were 0.4 off and the worst 1.4; formation energies were 0.5 eV off for Schottky and Frenkel pairs, nearly all in halides, and a like calculation of neutral oxygen vacancies was 0.8 eV off."}, "notes": ["Charges from +1 to −1 were calculated, in a supercell of 72 atoms whose images lie 9.5 Å apart. There, at one mean-value k-point, away from Γ, VASP relaxed eight defect structures with PBEsol, and then, with r²SCAN, the best at each charge that the defect held. A relaxation stops, often at its first step in the second functional, once it is predicted to gain under 4 meV more in the first or 8 meV in the second, and that gain is counted. One that runs out of steps may have up to 50 meV left. The size correction (after Kumagai and Oba) uses a static permittivity of 11.7 to 18.9 by axis.", "Only the nearest neighbours are listed, so longer bonds may be left out. In such a compound of Nb, HSE06's gap may be too wide as well as too narrow, and the levels' depths err with it. The edges' error also passes into the formation energies of charged states, and of those with a shallow or localised carrier.", "The remaining notes are on the crystal's structure and ground state.", "In a wide-gap oxide of Ti, V, Nb, Ta, Mo or W, the gap in r²SCAN is typically 0 to 15% below the measured edge of absorption, by our tests."], "caution": "Some of these results are doubtful; see the notes after them.", "structure": {"cell": {"a": 12.491, "b": 3.795, "c": 6.622, "beta": 107.9}, "sites": [["Ga", "4i", 0.1976, 0, 0.316], ["Nb", "4i", 0.1035, 0, 0.7323], ["O", "4i", 0.0543, 0, 0.3649], ["O", "4i", 0.1379, 0, 0.0162], ["O", "4i", 0.259, 0, 0.6454], ["O", "4i", 0.3621, 0, 0.2979]], "relaxed_in": "r²SCAN", "starting_structure": "a measured one from the Crystallography Open Database"}, "values": {"host_band_gap_eV": 5.12, "stable_charges": [1, 0], "further_charges_may_be_stable": true, "transition_levels": [{"charges": "+1/0", "above_valence_band_eV": 4.46, "below_conduction_band_eV": 0.66, "kind": "electron localised at the defect"}], "formation_energy_with_fermi_level_at_valence_band_top_eV": {"+1": -3.02, "0": 1.43}, "formation_energy_with_fermi_level_in_mid_gap_eV": -0.46, "growth_for_these_energies": {"favours_the_defect": "most", "chemical_potentials_from_elements_at_0_K_eV": {"Si": -2.16, "Ga": -0.09}, "in_equilibrium_with": ["solid GaO from our own calculations", "solid Nb₁₂O₂₉ from the Materials Project", "solid SiO₂ from the Materials Project"]}, "unpaired_electrons": {"+1": 0, "0": 1}, "capture_of_a_carrier": {"charge_before": 0, "captures": "hole", "zero_phonon_line_eV": 4.46, "relaxation_energy_eV": 0.92, "mean_phonon_energy_meV": 84, "huang_rhys_factor": 11.0, "classical_barrier_to_nonradiative_capture_eV": 3.4, "emission_peak_if_radiative_eV": 3.54, "emission_width_at_300_K_eV": 0.68}}, "ground_state": {"method": "r²SCAN", "program": "our DFT code", "energy_above_hull_meV_per_atom": 0, "magnetic_order": "none"}, "notes_on_the_results": {"notes": ["Aligned by the mean electrostatic potential, HSE06's valence-band top lies 0.73 eV below r²SCAN's, and its conduction-band bottom 0.39 eV above r²SCAN's, whose gap is 4.00 eV with the supercell's settings. Unless it is said below, a deep level stays put while those edges move, so its depth changes by that edge's shift.", "At the level (+1/0) the electron is localised on a single Nb (one with 6 O neighbours). Its energy is taken from the orbital that it fills, in the distorted cell with that orbital empty, since r²SCAN would spread it out, and moves with the conduction-band bottom from r²SCAN to HSE06. It isn't known whether the defect can turn negative, since no starting structure put a second electron into the first one's distortion.", "At a charge of +1, it has 6 O at 1.74 to 1.88 Å, where Ga had 6 O at 1.89 to 2.10 Å. At a charge of 0 the defect has the localised electron. 74% of its orbital is on one Nb, with 6% on one O nearby. The Nb's 6 bonds to O, of 1.86 to 2.37 Å, change by between −0.03 and +0.13 Å.", "At a charge of 0 the defect can capture a hole from the valence-band top, which frees 4.46 eV. The atoms then move, by 1.6 amu^½ Å in mass-weighted distance, and give 0.92 eV to phonons, so the emission peaks at 3.54 eV. Of that relaxation, 0.31 eV is the correction for the cell's size, mostly for the ions' polarisation beyond it. The motion and its forces are only those within the cell. By the forces that set off that motion, the phonons' mean energy is 84 meV, and so the Huang–Rhys factor is 11. That makes the band 0.65 eV wide at half its height in the cold, and 0.68 eV at 300 K. The two states' parabolas cross 3.4 eV up, which is the classical barrier to capture without light. Any error in HSE06's gap passes into these energies. Stiff modes rule the phonons' mean energy, so the Huang–Rhys factor is a lower bound. The hole is taken from its band's edge, though by this method it first traps itself in this crystal, by 0.57 eV, which would lower the zero-phonon line by as much. In our tests in GaN, this method's emission peaks were 0.15 to 0.9 eV too low.", "At a charge of −1 the extra electrons spread widely from each of the search's usual starting structures that settled in PBEsol, whose conduction band lies too low. A DX centre isn't ruled out.", "By this method an electron also traps itself in the perfect crystal, by 0.35 eV, so no more than the rest of its depth binds it to the defect.", "O₂ is taken as no richer than at 1000 K and 1 bar, and all else is at 0 K. With the Fermi level less than 3.02 eV above the valence-band top its energy is below zero, so it would form until it had pushed the Fermi level back.", "The remaining notes are on the crystal's structure and ground state.", "The crystal's relaxation began in space group C2 with 12 atoms in the primitive cell, and ended within 0.03 Å of the higher symmetry of space group C2/m."]}, "run_times": {"this_property": ["Our DFT code, r²SCAN single point (12 atoms, 72 k-points): 6 s on 4 vCPUs (AMD EPYC).", "Our DFT code, HSE06 single point with band energies (12 atoms, 36 k-points, bands at 6 k-points): 44 s on 16 vCPUs (AMD EPYC).", "Our DFT code, r²SCAN single point with band energies (12 atoms, 135 k-points, bands at 4 k-points): 9 s on 4 vCPUs (AMD EPYC).", "Our DFT code, r²SCAN DFPT Γ-point phonons, permittivity and Born charges with their ground state (12 atoms, 72 k-points, further k-points of its own for the field's response): 23 s on 16 vCPUs (AMD EPYC).", "pydefect, finite-size charge corrections, 14 runs: 2 to 3 s each on 4 vCPUs, summing to 32 s.", "Its runs, timed or not, include those on the perfect crystal, and any on an element, but not those behind its hull of competing phases."]}}